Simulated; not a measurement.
{"material": "amorphous SiO₂/largely crystalline HfO₂ with an oxide layer of 75% Gd and 25% V", "family": "dipole layers between amorphous silica and largely crystalline hafnia", "design": {"dopant": "V", "codopant": "Gd", "share": 75}, "added_cations_1e14_per_cm2": {"Gd": 5.44, "V": 1.81}, "method": "Learned potentials made this structure. NEP89 quenched the two films, and PET-MAD relaxed them, and then, with every mass set to 25 u, melted the middle of the stack at 5000 K, held it at 3200 K for 4.5 ps, cooled it to 1400 K in 9 ps and then to 100 K, and relaxed it. r²SCAN in VASP at 420 eV (PAW, Γ point, dipole correction) then relaxed it for up to 12 steps, towards 0.12 eV/Å. Atoms tagged 0 stayed where the potentials put them, and those tagged 2 moved as one body. A threshold shift is the vacuum step of a blank, which is the same stack with a layer of HfO₂, less this stack's. The learned potential is poor for open 4f shells, so it melted Y in place of Gd, and only the DFT relaxation tells the two apart. There Gd is trivalent, with its 4f electrons held in the core, so their levels are left out of the gap. Our DFT code has no PAW file of Eu, Gd or Yb with 4f in the core, so VASP calculated these cells. The undoped ones are our DFT code's.", "check_against_measurements": "This method missed its check: for six elements, differences between mean shifts were 0.32 V off, where 0.25 was allowed and predicting no change gives 0.44. That supports a large change's direction, and not its size. The other quantities are unchecked. Measured with Gd alone, in other stacks: about −0.35 V from a cap of unknown dose, though +0.11 V without the gate's silicon overlayer (Caraveo-Frescas et al., Applied Physics Letters, 2012). No measured shift was compared for V.", "limits": "There is no silicon channel, gate metal or fixed charge, and the layer was put at the interface by hand. The potentials have no explicit long-range electrostatics. PET-MAD's energies favour large dipoles more than r²SCAN's do, so it probably exaggerates differences between layers. The slab's free faces can set its gap. The melt's height is fixed by an assumed volume for each oxide, which the added thickness mostly repeats.", "note": "This is one small glass. Its step scatters from glass to glass by 0.6 to 1.2 V, depending on the layer, so only the mean of many is a prediction. A state's shares are of its weight inside VASP's PAW spheres, and another division would give other shares.", "zero_of_the_shifts": "The blank only adds HfO₂ to HfO₂, which should shift nothing, yet its vacuum step lies 0.26 ± 0.05 V from that of the stack with no layer, for an unknown cause. So the zero of these shifts is unsure by about that much, and those from the blank were mostly more negative than the measured ones.", "threshold_shift_of_all_cells_V": {"mean": -0.349, "standard_error": 0.066, "cells": 128, "mean_from_the_stack_with_no_layer": -0.084}, "r2SCAN": {"vacuum_step_hafnia_less_silica_eV": -1.582, "slab_gap_eV": 2.533, "highest_filled_state_shares": {"O": 0.98, "Si": 0.0, "Hf": 0.0, "Gd": 0.02, "V": 0.0}, "lowest_empty_state_shares": {"O": 0.17, "Si": 0.0, "Hf": 0.03, "Gd": 0.03, "V": 0.77}, "threshold_shift_V": 0.613, "largest_force_left_eV_per_angstrom": 0.277, "dopants": {"Gd": {"effective_coordination_number": 5.62, "oxygen_bond_angstrom": 2.313, "share_of_its_oxygens_on_Si": 0.56, "share_of_its_oxygens_on_Hf": 0.37}, "V": {"effective_coordination_number": 3.97, "oxygen_bond_angstrom": 1.724, "share_of_its_oxygens_on_Si": 0.0, "share_of_its_oxygens_on_Hf": 0.5}}, "Si_O_Si_bridges": 40, "oxygens_on_one_Si": 15, "O_O_bonds": 0}, "structure_from_the_learned_potentials": {"cell_angstrom": [10.5, 10.5, 30.0], "elements": "O O O Si O O Si O O Si Si Si O O Si Si O Si O Si O Si Si Si O O Si O Si O O O Si Si O O Si O O Si O O Si O O O O O O O O O O Si O Si Si O O Si O O O O O O O O Si O O O O Hf Hf O O O O O O O O Hf Hf O O Hf O O O Hf O O O O Hf Hf O O O O Hf O Hf O O O Hf O Hf Hf O O O O O Hf Hf Hf O O O Hf Hf O O Hf O Hf O O O Hf O Hf O O O O Hf O Hf O O Gd O O O Gd O O Gd O O O O Gd O Gd O V V O O Gd", "tags": "0110111100111100010000100000110111010111101111010000110011100111100010102121122122212112121111111122221112222122121112211221221112222211211222111111111111111111111111", "positions_angstrom": [[9.99, 1.163, 5.592], [8.704, 2.39, 12.674], [10.056, 9.724, 12.056], [6.334, 0.602, 7.382], [10.334, 8.555, 9.574], [6.482, 10.038, 14.284], [5.97, 10.048, 15.865], [6.859, 0.617, 11.421], [8.33, 4.993, 8.085], [7.31, 4.896, 9.349], [0.394, 1.586, 9.425], [3.716, 7.539, 9.504], [5.737, 8.895, 10.887], [0.719, 2.96, 10.279], [10.016, 8.405, 7.973], [2.273, 7.023, 7.202], [2.165, 5.665, 6.304], [6.883, 7.699, 10.92], [5.89, 4.426, 8.668], [10.462, 2.546, 6.381], [2.137, 4.033, 8.373], [7.879, 7.685, 6.159], [6.168, 5.655, 13.107], [8.198, 4.75, 6.468], [9.816, 9.944, 7.472], [5.176, 10.099, 6.83], [4.969, 8.501, 7.052], [7.59, 0.715, 6.364], [6.511, 5.571, 16.09], [7.167, 6.412, 9.981], [8.616, 7.689, 7.596], [7.344, 4.588, 12.991], [10.344, 5.493, 13.442], [9.511, 9.602, 10.538], [2.608, 6.528, 8.727], [7.864, 3.899, 10.498], [9.007, 10.452, 6.147], [0.676, 1.94, 17.044], [3.27, 2.542, 10.475], [6.091, 10.437, 10.203], [3.17, 0.09, 11.972], [3.49, 7.952, 6.608], [3.694, 5.862, 11.69], [8.146, 8.726, 10.756], [9.655, 0.63, 9.943], [5.491, 6.258, 17.139], [8.546, 9.016, 5.395], [9.747, 4.764, 12.153], [6.987, 0.029, 8.747], [0.841, 7.789, 7.251], [8.214, 6.169, 5.625], [1.482, 3.083, 6.02], [4.51, 6.459, 10.419], [8.411, 3.802, 12.039], [6.249, 7.796, 6.314], [5.566, 3.624, 7.269], [2.185, 3.677, 10.012], [6.586, 7.11, 12.43], [1.772, 0.674, 9.632], [2.477, 4.132, 6.789], [10.492, 2.224, 7.964], [4.639, 9.053, 15.642], [4.604, 0.472, 9.804], [2.788, 8.549, 10.288], [4.816, 5.007, 12.499], [5.664, 2.043, 7.582], [4.088, 3.887, 6.641], [4.992, 8.235, 8.641], [3.189, 0.884, 10.525], [6.736, 4.058, 6.221], [2.475, 4.932, 11.066], [9.41, 3.754, 6.038], [3.56, 0.451, 22.591], [8.758, 0.531, 20.499], [2.148, 5.708, 23.076], [5.18, 7.46, 19.081], [2.335, 9.062, 20.82], [8.768, 2.209, 24.556], [8.77, 9.205, 24.557], [2.342, 5.841, 20.963], [1.032, 0.458, 22.791], [6.284, 3.96, 22.791], [0.71, 9.209, 24.603], [6.287, 5.688, 19.238], [10.064, 0.458, 24.183], [2.469, 4.053, 19.013], [10.437, 7.364, 18.724], [2.148, 9.208, 23.076], [1.993, 0.501, 19.068], [8.769, 5.71, 24.558], [10.109, 2.077, 20.11], [8.963, 3.968, 20.399], [7.767, 2.31, 20.996], [0.078, 7.908, 15.697], [7.636, 5.716, 20.904], [4.961, 9.268, 20.883], [3.8, 7.439, 20.584], [4.067, 7.989, 17.312], [8.812, 7.452, 22.598], [3.518, 9.206, 24.549], [8.812, 0.453, 22.6], [0.71, 2.209, 24.604], [1.184, 9.124, 19.023], [4.891, 5.628, 20.745], [1.177, 5.731, 19.336], [6.284, 0.46, 22.79], [3.559, 3.955, 22.593], [1.031, 3.958, 22.788], [4.812, 7.458, 24.178], [10.173, 5.712, 20.693], [7.4, 9.209, 23.084], [2.146, 2.209, 23.076], [2.098, 9.158, 17.048], [5.958, 2.208, 24.604], [5.217, 4.068, 18.825], [10.143, 4.818, 14.841], [7.325, 0.468, 19.107], [4.811, 0.457, 24.176], [10.064, 3.957, 24.182], [1.25, 2.403, 19.034], [2.42, 2.241, 20.892], [1.033, 7.457, 22.79], [6.285, 7.46, 22.793], [3.954, 3.745, 20.399], [4.812, 3.958, 24.177], [5.958, 5.708, 24.605], [7.727, 7.574, 18.971], [6.318, 9.226, 19.292], [3.335, 7.172, 12.598], [7.398, 2.209, 23.083], [3.517, 2.206, 24.546], [3.519, 5.709, 24.548], [0.712, 5.707, 24.602], [10.064, 7.457, 24.182], [10.125, 9.341, 20.384], [9.07, 7.505, 20.491], [3.561, 7.454, 22.591], [4.825, 1.892, 19.983], [7.662, 9.179, 20.973], [8.809, 3.956, 22.6], [7.399, 5.709, 23.085], [5.958, 9.21, 24.604], [3.669, 0.325, 20.353], [4.422, 9.751, 18.499], [2.77, 6.98, 15.977], [9.064, 4.183, 16.716], [5.711, 1.007, 16.449], [2.566, 7.354, 18.846], [10.463, 4.186, 18.624], [1.522, 8.556, 12.044], [6.808, 3.995, 16.302], [8.031, 6.183, 16.369], [6.358, 2.322, 18.005], [8.542, 2.005, 17.13], [0.532, 6.838, 13.087], [7.833, 4.254, 18.782], [5.953, 6.04, 14.647], [4.45, 9.126, 13.241], [2.246, 9.067, 14.133], [8.24, 0.413, 13.094], [9.958, 10.056, 17.853], [9.809, 0.919, 16.739], [1.715, 8.266, 15.589], [6.857, 9.166, 16.975], [9.487, 0.341, 15.205], [8.823, 8.11, 17.032]]}, "structure_after_r2SCAN": {"cell_angstrom": [10.5, 10.5, 30.0], "elements": "O O O Si O O Si O O Si Si Si O O Si Si O Si O Si O Si Si Si O O Si O Si O O O Si Si O O Si O O Si O O Si O O O O O O O O O O Si O Si Si O O Si O O O O O O O O Si O O O O Hf Hf O O O O O O O O Hf Hf O O Hf O O O Hf O O O O Hf Hf O O O O Hf O Hf O O O Hf O Hf Hf O O O O O Hf Hf Hf O O O Hf Hf O O Hf O Hf O O O Hf O Hf O O O O Hf O Hf O O Gd O O O Gd O O Gd O O O O Gd O Gd O V V O O Gd", "tags": "0110111100111100010000100000110111010111101111010000110011100111100010102121122122212112121111111122221112222122121112211221221112222211211222111111111111111111111111", "positions_angstrom": [[9.99, 1.163, 5.592], [8.818, 2.578, 12.658], [9.989, 9.765, 12.007], [6.334, 0.602, 7.382], [10.351, 8.589, 9.57], [6.572, 10.234, 14.211], [5.962, 10.453, 15.724], [6.804, 0.696, 11.392], [8.33, 4.993, 8.085], [7.31, 4.896, 9.349], [0.385, 1.627, 9.428], [3.718, 7.55, 9.473], [5.717, 8.96, 10.841], [0.714, 2.998, 10.289], [10.016, 8.405, 7.973], [2.273, 7.023, 7.202], [2.165, 5.665, 6.304], [6.856, 7.748, 10.813], [5.89, 4.426, 8.668], [10.462, 2.546, 6.381], [2.137, 4.033, 8.373], [7.879, 7.685, 6.159], [6.155, 5.776, 13.051], [8.198, 4.75, 6.468], [9.816, 9.944, 7.472], [5.176, 10.099, 6.83], [4.969, 8.501, 7.052], [7.59, 0.715, 6.364], [6.528, 6.018, 15.961], [7.149, 6.434, 9.921], [8.616, 7.689, 7.596], [7.356, 4.728, 13.007], [10.391, 5.709, 13.291], [9.471, 9.638, 10.483], [2.608, 6.528, 8.727], [7.843, 3.938, 10.518], [9.007, 10.452, 6.147], [0.666, 2.501, 16.864], [3.277, 2.596, 10.44], [6.07, 10.493, 10.168], [3.216, 0.164, 11.894], [3.49, 7.952, 6.608], [3.681, 5.918, 11.683], [8.105, 8.774, 10.619], [9.636, 0.677, 9.929], [5.56, 6.773, 17.014], [8.546, 9.016, 5.395], [9.718, 4.997, 12.037], [6.987, 0.029, 8.747], [0.841, 7.789, 7.251], [8.214, 6.169, 5.625], [1.482, 3.083, 6.02], [4.507, 6.482, 10.4], [8.429, 3.968, 12.037], [6.249, 7.796, 6.314], [5.566, 3.624, 7.269], [2.176, 3.724, 10.008], [6.589, 7.193, 12.329], [1.758, 0.711, 9.626], [2.477, 4.132, 6.789], [10.492, 2.224, 7.964], [4.616, 9.479, 15.519], [4.599, 0.523, 9.717], [2.816, 8.628, 10.178], [4.817, 5.069, 12.483], [5.664, 2.043, 7.582], [4.088, 3.887, 6.641], [4.992, 8.235, 8.641], [3.206, 0.948, 10.454], [6.736, 4.058, 6.221], [2.467, 4.972, 11.069], [9.41, 3.754, 6.038], [3.553, 1.03, 22.369], [8.755, 1.091, 20.296], [2.141, 6.286, 22.854], [5.207, 8.005, 18.927], [2.34, 9.638, 20.625], [8.762, 2.788, 24.333], [8.764, 9.784, 24.334], [2.346, 6.399, 20.764], [1.026, 1.037, 22.568], [6.277, 4.538, 22.569], [0.704, 9.788, 24.38], [6.298, 6.226, 19.081], [10.057, 1.036, 23.961], [2.469, 4.62, 18.81], [10.46, 7.924, 18.558], [2.142, 9.786, 22.854], [1.997, 1.057, 18.864], [8.762, 6.288, 24.336], [10.099, 2.607, 19.875], [8.976, 4.522, 20.209], [7.779, 2.872, 20.785], [0.096, 8.198, 15.516], [7.646, 6.278, 20.717], [4.967, 9.829, 20.693], [3.811, 8.002, 20.396], [4.077, 8.471, 17.196], [8.805, 8.031, 22.376], [3.512, 9.784, 24.327], [8.805, 1.032, 22.378], [0.703, 2.787, 24.382], [1.19, 9.69, 18.849], [4.885, 6.191, 20.563], [1.182, 6.29, 19.155], [6.278, 1.039, 22.568], [3.552, 4.534, 22.37], [1.024, 4.536, 22.566], [4.805, 8.036, 23.955], [10.179, 6.275, 20.501], [7.393, 9.788, 22.861], [2.14, 2.788, 22.853], [2.066, 9.64, 16.866], [5.951, 2.787, 24.382], [5.222, 4.623, 18.661], [10.243, 5.056, 14.701], [7.32, 1.001, 18.919], [4.805, 1.036, 23.954], [10.057, 4.536, 23.96], [1.262, 2.957, 18.847], [2.395, 2.826, 20.682], [1.027, 8.036, 22.568], [6.278, 8.038, 22.57], [3.935, 4.322, 20.194], [4.805, 4.536, 23.955], [5.952, 6.286, 24.383], [7.751, 8.094, 18.797], [6.343, 9.753, 19.112], [3.361, 7.266, 12.544], [7.392, 2.788, 22.86], [3.51, 2.785, 24.324], [3.512, 6.288, 24.325], [0.705, 6.285, 24.38], [10.057, 8.036, 23.96], [10.123, 9.903, 20.191], [9.09, 8.062, 20.3], [3.554, 8.032, 22.369], [4.783, 2.45, 19.778], [7.669, 9.736, 20.767], [8.802, 4.535, 22.378], [7.392, 6.287, 22.862], [5.952, 9.789, 24.382], [3.676, 0.863, 20.14], [4.408, 10.281, 18.331], [2.812, 7.367, 15.968], [9.116, 4.609, 16.567], [5.712, 1.44, 16.214], [2.582, 7.909, 18.694], [10.475, 4.727, 18.488], [1.555, 8.754, 11.92], [6.82, 4.448, 16.18], [8.056, 6.641, 16.135], [6.318, 2.818, 17.787], [8.517, 2.436, 16.888], [0.621, 7.02, 12.941], [7.844, 4.808, 18.62], [5.878, 6.347, 14.526], [4.54, 9.243, 13.132], [2.309, 9.301, 13.993], [8.3, 0.588, 13.011], [9.979, 10.583, 17.72], [9.848, 1.398, 16.566], [1.73, 8.618, 15.475], [6.804, 9.62, 16.894], [9.552, 0.627, 15.091], [8.842, 8.593, 16.828]]}, "run_times": ["melt and quench of 2 cells with the learned potential PET-MAD, 64 runs (166 atoms): 2,123 to 7,068 s each on 4 vCPUs (AMD EPYC, Intel Xeon).", "r²SCAN relaxation in VASP, 128 runs (166 atoms): 1,186 to 7,533 s each on 16 vCPUs (AMD EPYC, Intel Xeon).", "HSE06 single point in VASP, 4 runs (166 atoms): 1,596 to 2,105 s each on 16 vCPUs (AMD EPYC)."]}